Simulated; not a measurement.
{"defect": "a dangling bond on Si, backed by three N", "passivant": "NH₂", "place": "5.1 Å into the amorphous Si₃N₄ from interface 2, the N face, (000-1), of GaN under Si₃N₄", "stack": "Si₃N₄ on the polar faces of GaN", "series": ["one dangling bond's passivants (at H166, a dangling bond on Si, backed by three N) in a stack of Si₃N₄ on the polar faces of GaN, by the passivant", "NH₂ on the dangling bonds in a stack of Si₃N₄ on the polar faces of GaN", "NH₂, at the dangling bond that H166 leaves in a stack of Si₃N₄ on the polar faces of Al₀.₂₅Ga₀.₇₅N, and in stacks of the same bonding, by the channel's share of Al"], "model": "The clean cell has 292 atoms and is 11.5 × 11.5 Å in the plane. It repeats 12 Å of GaN and 11 Å of amorphous Si₃N₄, with no vacuum. In the plane the GaN has r²SCAN's lattice constant (a = 3.184 Å). The film is one small network of about 3.0 g/cm³, which stands in for the glass. 10% of its atoms are H, which its band edges and permittivity leave out. Interface 1 has 13 Ga–N bonds to the film. Interface 2 has seven N–Si bonds to the film, with three threefold N atoms left unbonded to it. Both faces' bonding was chosen by counting electrons, to fill every bond and to offset the crystal's polarisation. In r²SCAN the highest filled level, which lies mostly on N in the film, is 0.4 eV over the channel's valence edge. The cell has one twofold N atom, five fourfold N atoms and one fivefold Si atom. The cell is one of 48 networks that were annealed by switching bonds under a model of springs, with 21 H atoms on chosen sorts of site. The learned potential PET-MAD relaxed the lowest, and r²SCAN chose among eight for a low energy, a clean gap, a small field in the channel and a usual density. The cell was aged until 47 anneals and pushes with PET-MAD proposed nothing that r²SCAN put 0.01 eV lower. r²SCAN then relaxed its atoms and its period. A real interface has many local structures, and this is only one.", "method": "Plane-wave PAW DFT in our DFT code, with waves that fade out about a cutoff of 510 eV and end at 561, the one k-point (¼, ¼, ¼) and 0.01 eV of Gaussian smearing. The meta-GGA r²SCAN and the screened hybrid HSE06 each relaxed all the atoms, at a fixed lattice. The learned potential PET-MAD, which knows no charge, relaxed 12 starts of the bare defect and 60 with the passivant, and proposed their forms. Rough neutral single points, and then the relaxed states' orbitals, suggested which charges could be stable with the Fermi level between about 0.2 and 4.9 eV on HSE06's scale below. No charge past ±4 was tried, nor past ±2 in a cell that differs from the clean one only by an O atom or an added H. r²SCAN relaxed the likeliest forms, and any that were built by rule, with the charge +1, 0 or −1 when bare and 0 with the passivant. In each charge that the passivated one held, it also relaxed any new form among the lowest two that another learned potential found from those forms and 32 or more distortions. For the passivated defect that search had two rounds, whose starts and forms are counted together, repeats included. The second had more and other distortions, and handed up to twice as many forms to r²SCAN. HSE06 relaxed the lowest of them, and further starts. Each charge's lowest state was then solved again with a free spin and a search for lower electronic states. A charge counts only if it stays at the defect, and its periodic images are removed by this study's own solution of Komsa and Pasquarello's model for layered dielectrics. The single points are only of the charges that HSE06 holds. So small a cell can't show a shallow level. A layer's band edges are calculated apart, in the same functional on a k-mesh, and lined up by the potential at its inner atoms. They are the bulk material's, and lack a thin layer's confinement, though a monolayer's are those of the lone sheet. A crystal's have r²SCAN's shift from spin–orbit coupling, which nothing else has, and a glass's lie in the tails of its bands. No energy has vibrations or temperature.", "known_errors": "Against 10 measured activation energies of H₂'s reaction with dangling bonds and of the H's loss, with zero-point terms, HSE06 was 0.35 eV off on average (16% of their size). That missed our marks, but beat predicting no change between like cases. The others' mean misses were: HISS 0.36 eV (17%), r²SCAN 0.39 eV (18%). At the Si and Ge of a channel, its barriers counted from H₂ in the gas were on average 0.33 eV too low (21%), and its energies to free an H atom 0.48 eV too high (18%). Some of the measured barriers count from H₂ dissolved in the oxide, which could move that first error by 0.1 eV (6%) either way. Those are all in Si, SiGe, SiC or SiO₂, and no other material's, passivant's or step's energy was checked. r²SCAN's anharmonic X–H stretches were on average 2.6% from 12 measured ones, some of them on free surfaces. That failed our check, as it did no better between like cases than predicting no change. Against 10 measured levels of dangling bonds at Si and SiC under SiO₂, HSE06 was 0.58 eV off on average (28% of the gap). That failed our check, as it did no better between like cases than predicting no change. On Si its +1/0 levels were on average 0.31 eV too low (28%), and its 0/−1 levels 0.13 eV too high (12%). On SiC those of a C adatom over a second-layer C, which may not be the measured centre, were 2.01 eV too high (62%). On the hollow site, which was tried afterwards, its +1/0 level was 0.43 eV too low (13%), and its 0/−1 level 0.92 eV too high (28%). Against 46 measured levels of main-group defects in bulk crystals, placed in the middle of such stacks' channels, HSE06 gave a value for 43, and was 0.13 eV off on average (7% of the gap). That missed our marks, but beat predicting no change between like cases. Against 24 measured levels of transition metals placed likewise, HSE06 was 0.18 eV off on average (13% of the gap). That passed our check. Against 9 measured levels in insulators, which are less surely assigned, HSE06 gave a value for 7, and was 0.54 eV off on average (8% of the insulator's calculated gap), mostly too low. That missed our marks, but beat predicting no change between like cases. Against 36 measured valence offsets at insulators, HSE06 was 0.73 eV off on average (36% of their size), mostly too low. That missed our marks, but beat predicting no change between like cases. HSE06's isotropic hyperfine couplings were a median of 22% from 9 measured ones. That missed our marks, but beat predicting no change between like cases. This stack's HSE06 barrier for holes from amorphous Si₃N₄ into GaN, at its (0001) face, is 0.10 eV (23%) over the median of 4 laboratories' measurements, which span 1.6 eV. This stack's HSE06 barrier for holes from GaN into amorphous Si₃N₄, at its (000-1) face, is 0.51 eV (11% of the latter layer's calculated gap) under the median of 2 laboratories' measurements. At the nitride's K centre (a dangling bond on Si with three N behind it), HSE06 had the neutral's spin on that Si, as measured, at 6 of 6 sites, and the measured negative U at 2 of 6 sites (with no value at 1). The mean of its two levels was 1.22 eV too low (27% of the gap). This is no independent check. A 4×4 k-mesh moved r²SCAN's formation energies of seven defects by up to 0.03 eV (about 1%) in a stack on Si that is 12 Å wide, and a Si vacancy's by 0.18 eV (about 5%) in one of 11 Å. The search for forms had one round unless the method says two, and it can miss a lower one, above all in a glass. After one round, a harder search put some charge over 0.1 eV lower in r²SCAN in 18 of 70 random defects, by 0.55 eV on average (19% of those formation energies) and up to 1.3. After two, a third round did so in 8 of 50 others, by 0.47 eV on average (23% of those formation energies) and up to 1.0. A state with fewer than two unpaired electrons had our DFT code's light search for lower electronic states, and its standard one lowered none of 180 such states. In 139 defects, VASP's r²SCAN levels on the same structures differed by 0.02 eV on average (0.8% of the first layer's HSE06 gap). In 73 cases drawn at random, a wider search from another seed found a passivated form over 0.1 eV lower in r²SCAN for 21, by up to 3.44 eV (74% of its binding energy). In 69 cases, VASP's r²SCAN binding energy on the same structures differed by 0.03 eV on average (0.5%).", "notes": ["The stack was built round an H atom at this site, so a larger passivant may have less room than one that was there as the insulator grew.", "In each charge the search preferred forms in which the passivant stays as a cap on that atom. One with other bonds can be lower.", "In HSE06 the valence band of amorphous Si₃N₄ reaches into the gap of GaN, to 0.43 eV, so a level or a Fermi level under that lies in that band.", "Bare: The defect may have further levels in its own layer's wider gap, since a charge whose orbital lies in the bands of GaN can't be kept on it here.", "Bare: A level within about 1 eV of an edge of amorphous Si₃N₄ may be that of a carrier which the glass traps by itself, beside the defect.", "With the passivant: No other charge was run, as no form had an orbital at the defect that could take one in that range. This cell can't show a shallow level.", "With the passivant: The defect may have further levels in its own layer's wider gap, since a charge whose orbital lies in the bands of GaN can't be kept on it here."], "conventions": "Edges, levels and orbitals count from each functional's own valence edge of GaN, where that layer comes nearest to the bare defect. A built-in field makes that edge vary with depth, which moves any energy that changes the charge. A binding energy is what it takes to remove the passivant, and a reaction energy is negative where passivation gives energy off. An energy at an edge or at mid-gap has the Fermi level there in GaN, and each defect in its lowest held charge. Atoms keep their numbers in the clean stack, added ones follow those, and z runs across the layers. Each near atom is at its periodic image nearest the defect, so a bond may cross the cell's edge. An IAO charge is an atom's charge in our DFT code's intrinsic atomic orbitals.", "band_edges_eV": {"HSE06": {"GaN": {"valence": 0.0, "conduction": 3.21}, "amorphous Si₃N₄": {"valence": 0.43, "conduction": 4.87}}, "HISS": {"GaN": {"valence": 0.0, "conduction": 4.06}, "amorphous Si₃N₄": {"valence": 0.35, "conduction": 5.62}}, "TASK": {"GaN": {"valence": 0.0, "conduction": 3.11}, "amorphous Si₃N₄": {"valence": 0.52, "conduction": 5.03}}, "r²SCAN": {"GaN": {"valence": 0.0, "conduction": 2.36}, "amorphous Si₃N₄": {"valence": 0.5, "conduction": 4.05}}, "G₀W₀ from HSE06, in the bulk crystal, on HSE06's scale, with no like correction to the defect's levels": {"known_error": "G₀W₀'s edges aren't shown to be better than the hybrids'. It has no vertex terms or vibrations, its gap of Si is 1.41 eV, or 26% over the 1.12 measured at room temperature, and a start from r²SCAN made seven crystals' gaps 6 to 15% narrower.", "GaN": {"valence": -0.8, "conduction": 3.11}}}, "binding_energy_eV": {"against a free NH₂ radical": {"with both in charge 0": {"HSE06": 4.18, "HISS": 4.38, "r²SCAN": 4.23}, "at the valence edge": {"HSE06": 2.59, "HISS": 2.46, "r²SCAN": 3.26}, "at mid-gap": {"HSE06": 4.18, "HISS": 4.38, "r²SCAN": 4.23}, "at the conduction edge": {"HSE06": 3.89, "HISS": 3.8, "r²SCAN": 4.23}}}, "reaction_energy_at_mid-gap_eV": {"exchanging atoms with N₂ molecules and H₂ molecules": {"HSE06": -2.7, "HISS": -3.03, "r²SCAN": -2.75}, "from NH₃, giving off 1/2 H₂": {"HSE06": -1.59, "HISS": -1.8, "r²SCAN": -1.76}}, "effect on the gap of GaN": {"bare, it has a deep level in the gap; with the passivant, it is neutral across the gap": ["HSE06", "HISS", "r²SCAN"]}, "lowest_held_charges_as_the_Fermi_level_rises_through_that_gap": {"bare": {"HSE06": ["+1", "0", "−1"], "HISS": ["+1", "0", "−1"], "TASK": ["+1", "0", "−1"], "r²SCAN": ["+1", "0"]}, "passivated": {"HSE06": ["0"], "HISS": ["0"], "r²SCAN": ["0"]}}, "charge_transition_levels_eV": {"bare": {"+1/0": {"HSE06": 1.59, "HISS": 1.92, "TASK": 1.19, "r²SCAN": 0.97}, "0/−1": {"HSE06": 2.92, "HISS": 3.48, "TASK": 2.77, "r²SCAN": 2.4}}, "passivated": "No deep level was found."}, "agreement_of_the_functionals": {"spread_of_the_binding_energy_at_mid-gap": "0.20 eV, or 5% of HSE06's binding energy", "all_give_the_reaction_with_the_elements_one_sign": true, "all_give_one_effect_on_the_gap": true}, "bare_at_mid-gap_in_HSE06": [{"charge": "0", "net_spin_moment_mu_B": 1, "atoms": [{"atom": "Si165", "bonds_angstrom": {"N287": 1.698, "N257": 1.716, "N252": 1.752}, "bond_angles_degrees": [97.9, 104.4, 116.0], "iao_charge": 1.09, "iao_charge_in_the_clean_stack": 1.24}], "largest_move_of_a_host_atom_angstrom": {"within 5 Å": 0.03, "beyond": 0.01}, "hirshfeld_spins": {"Si165": 0.57}, "hyperfine_couplings_MHz": [{"atom": "Si165", "isotope": "Si-29", "isotropic": -834.5, "principal_values": [-959.6, -772.5, -771.2]}, {"atom": "N252", "isotope": "N-14", "isotropic": 27.3, "principal_values": [23.8, 24.0, 34.3]}, {"atom": "N287", "isotope": "N-14", "isotropic": 18.1, "principal_values": [15.4, 15.7, 23.3]}, {"atom": "N257", "isotope": "N-14", "isotropic": 12.2, "principal_values": [8.7, 9.0, 18.8]}], "localised_orbitals": [{"eV": 0.97, "spin": "up", "filling": 1.0, "share_on_the_near_atoms": 0.83, "largest_shares": {"Si165": 0.46, "N257": 0.09, "N252": 0.08}}, {"eV": 3.73, "spin": "down", "filling": 0.0, "share_on_the_near_atoms": 0.83, "largest_shares": {"Si165": 0.48}}], "included_correction_for_periodic_images_eV": 0.0}], "passivated_in_HSE06": [{"charge": "0", "net_spin_moment_mu_B": 0, "atoms": [{"atom": "N293", "bonds_angstrom": {"H294": 1.002, "H295": 1.004, "Si165": 1.669}, "bond_angles_degrees": [109.4, 114.1, 126.0], "iao_charge": -0.93}, {"atom": "H294", "bonds_angstrom": {"N293": 1.002}, "iao_charge": 0.3}, {"atom": "H295", "bonds_angstrom": {"N293": 1.004}, "iao_charge": 0.32}, {"atom": "Si165", "bonds_angstrom": {"N293": 1.669, "N287": 1.68, "N257": 1.703, "N252": 1.738}, "bond_angles_degrees": [101.1, 104.9, 108.5, 112.0, 113.6, 116.4], "iao_charge": 1.48, "iao_charge_in_the_clean_stack": 1.24}], "new_bonds_angstrom": {"Si165–N293": 1.67, "N293–H294": 1.0, "N293–H295": 1.0}, "largest_move_of_a_host_atom_angstrom": {"within 5 Å": 0.15, "beyond": 0.05}, "included_correction_for_periodic_images_eV": 0.0, "near_atoms_angstrom": {"N293": [-0.16, 0.13, -0.07], "H294": [-0.85, -0.56, 0.14], "H295": [-0.1, 0.25, -1.07], "Si165": [1.12, 0.17, 1.0], "N257": [1.55, -1.36, 1.6], "N287": [2.55, 0.65, 0.25], "H170": [2.14, -0.68, -1.48], "N252": [0.64, 1.08, 2.4], "N273": [-1.45, -0.88, 2.31], "Si212": [-0.36, 2.32, 1.81], "N284": [-1.22, 1.9, -1.98], "N236": [-2.24, -0.94, -1.78], "N247": [0.21, 3.02, 0.27], "N239": [-2.92, 0.93, 0.23], "Si189": [0.26, -1.75, 2.62], "Si202": [0.14, 2.83, -1.43], "N262": [1.56, 2.06, -2.0], "Si227": [-2.61, 0.5, 1.95], "Si191": [-2.4, -2.44, -0.9], "Si234": [-3.5, -0.38, -0.67], "N177": [-1.22, -3.4, -0.15], "N283": [-3.42, -1.77, 0.33], "Si233": [3.72, 0.74, 1.53]}}], "hydrogen's_vibrations_in_r²SCAN": {"charge": "0", "stretches_with_only_that_bond's_atoms_moving_per_cm": [{"bond": "N293–H295", "length_angstrom": 1.005, "with_H": {"harmonic": 3624, "anharmonic_fundamental": 3478}, "with_D": {"harmonic": 2648, "anharmonic_fundamental": 2570}}]}, "run_times": ["r²SCAN relaxation in our DFT code, 5 runs (291 to 292 atoms): 60 to 187 s each on 16 vCPUs (AMD EPYC).", "search of the defect's forms with the learned potential PET-MAD, 3 runs (291 to 294 atoms): 292 to 967 s each on 16 vCPUs (AMD EPYC, Intel Xeon).", "r²SCAN single point with a search for lower states in our DFT code, 4 runs (291 to 292 atoms): 124 to 219 s each on 16 vCPUs (AMD EPYC).", "r²SCAN rough single points on the proposed forms in our DFT code, 5 runs (291 to 294 atoms): 51 to 177 s each on 16 vCPUs (AMD EPYC, AMD EPYC 9755, Intel Xeon 6975P-C).", "HSE06 relaxation in our DFT code (292 atoms): 520 s on 16 vCPUs (AMD EPYC).", "HSE06 single point with a search for lower states in our DFT code (292 atoms): 599 s on 32 vCPUs (AMD EPYC).", "HSE06 relaxation in our DFT code, 3 runs (291 atoms): 19 to 28 s each on one H200.", "HSE06 single point with a search for lower states in our DFT code, 3 runs (291 atoms): 36 to 45 s each on one H200.", "HISS single point with a search for lower states in our DFT code, 3 runs (291 atoms): 51 to 82 s each on one H200.", "HISS single point with a search for lower states in our DFT code (292 atoms): 620 s on 32 vCPUs (AMD EPYC).", "TASK single point with a search for lower states in our DFT code, 4 runs (291 to 292 atoms): 132 to 305 s each on 16 vCPUs (AMD EPYC).", "r²SCAN relaxation in our DFT code, 7 runs (294 atoms): 11 to 16 s each on one H100.", "relaxations with a learned potential, and not DFT, 2 runs (294 atoms): 5 to 22 s each on one shared H100.", "r²SCAN single point with a search for lower states in our DFT code (294 atoms): 16 s on one H100.", "HSE06 relaxation in our DFT code (294 atoms): 32 s on one H100.", "HSE06 single point with a search for lower states in our DFT code (294 atoms): 40 s on one H100.", "HISS single point with a search for lower states in our DFT code (294 atoms): 52 s on one H100.", "r²SCAN displacements of hydrogen in our DFT code (294 atoms): 476 s on 16 vCPUs (Intel Xeon 6975P-C)."]}